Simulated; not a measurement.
{"formula": "Mg4RhZn3", "space_group": "P4/mmm", "property": "plasma frequency and Fermi velocity", "method": {"name": "r²SCAN", "program": "The DFT code and BoltzTraP2 26.3.1", "known_error": "In our tests on 28 metals, its plasma frequencies missed the measured ones by 13% in the median and were mostly too high, most of all in the magnets Fe and FeSn, at 1.7 and 2.6 times the measured."}, "notes": ["BoltzTraP2 interpolated the bands from 390 irreducible k-points. The sums over the Fermi surface are at 300 K, without spin–orbit coupling. The plasma frequency is Drude's, unscreened. All electrons are taken to have one mean free path λ, which isn't calculated. Correlations that make electrons heavier are left out."], "structure": {"cell": {"a": 4.474, "c": 6.544}, "sites": [["Mg", "4i", 0, 0.5, 0.2397], ["Rh", "1a", 0, 0, 0], ["Zn", "1b", 0, 0, 0.5], ["Zn", "1c", 0.5, 0.5, 0], ["Zn", "1d", 0.5, 0.5, 0.5]], "relaxed_in": "r²SCAN", "starting_structure": "a calculated one from the Alexandria database"}, "values": {"plasma_frequency_eV": 6.55, "rms_fermi_velocity_1e5_m_per_s": 9.82, "resistivity_times_mean_free_path_1e-16_ohm_m2": 11.5, "lowest_plasma_frequency_eV": 6.26, "highest_plasma_frequency_eV": 6.68, "resistivity_times_mean_free_path_along_best_axis_1e-16_ohm_m2": 11.3, "resistivity_times_mean_free_path_along_worst_axis_1e-16_ohm_m2": 12.0}, "ground_state": {"method": "r²SCAN", "program": "dft", "energy_above_hull_meV_per_atom": 81, "magnetic_order": "none"}, "notes_on_the_results": {"notes": ["The plasma frequency is 6.68 eV in the ab plane and 6.26 along c, with a root mean square of 6.55. On their own k-mesh, these sums have 0.28 states per eV and atom at the Fermi level.", "The resistivity times λ is 11.3 × 10⁻¹⁶ Ω m² in the ab plane and 12.0 along c, with a harmonic mean of 11.5."]}, "run_times": {"this_property": ["r²SCAN single point with band energies, 2 runs (8 atoms, 384 k-points): 13 s (bands at 72 k-points) and 15 s (bands at 160 k-points) on 4 vCPUs (AMD EPYC).", "r²SCAN single point with band energies, 3 runs (8 atoms, 384 k-points): from 8 s to 10 s (both of those: bands at 320 k-points) on 16 vCPUs (AMD EPYC), summing to 26 s.", "BoltzTraP2, band interpolation and Boltzmann transport, 3 runs (8 atoms, 7 bands): from 11 s (160 irreducible k-points) to 18 s (390 irreducible k-points) on 4 vCPUs (AMD EPYC), summing to 44 s.", "Together these used 12 vCPU-minutes."]}}